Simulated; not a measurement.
{"formula": "Hg2Cd2ZnTe5", "space_group": "I-4m2", "property": "relaxed structure and formation energy", "method": {"name": "r²SCAN+rVV10", "program": "dft", "known_error": "On compounds with a large volume per atom in our tests, it missed measured formation enthalpies by 0.06 eV per atom and volumes by 1.7% on average. Its competing phases and elements may have used any of our builds. Put on one zero, their energies agreed within 0.13 meV per atom in nine of ten, but about one magnetic run in fifty ended in another state."}, "notes": ["A learned potential took the relaxation's first steps, and DFT finished it. No distortion of lower symmetry was looked for, except any that an order of spins or orbitals brings, so the crystal may be unstable against one.", "The values with spin–orbit coupling rest on a further run, with no atom moved. All the others leave it out.", "The hull is built from a list of measured and predicted phases of these elements, in the same method. Most of those were relaxed by a learned potential and then loosely by DFT, which in a few left the potential's cell as it was.", "A label such as Te1 counts that element's sites, in the structure's order.", "Our list of phases has no other structure of this formula, so none was compared.", "Its two gaps alone don't show whether spin–orbit coupling has inverted the bands.", "With spin–orbit coupling a gap in r²SCAN+rVV10 is usually too narrow, unless the bands are inverted, so it needn't be nearer the real one than the gap without."], "caution": "Some of these results are doubtful; see the notes after them.", "values": {"formation_energy_eV_per_atom": -0.367, "energy_above_hull_meV_per_atom": 11, "cohesive_energy_eV_per_atom": 2.2, "band_gap_eV": 0.46, "gap_is_direct": true, "least_direct_gap_eV": 0.46, "density_g_per_cm3": 6.63, "volume_Å3_per_atom": 33.28, "magnetic_order": "none", "formation_energy_with_spin_orbit_eV_per_atom": -0.369, "band_gap_with_spin_orbit_eV": 0.22, "least_direct_gap_with_spin_orbit_eV": 0.22, "dimensions_of_bonding": 3, "is_polar": false, "nearest_neighbours_Å": {"Zn–Te": 2.67, "Cd–Te": 2.81, "Hg–Te": 2.81}, "neighbours": {"Hg": "4 Te (2 at 2.81 and 2 at 2.82 Å) [HgTe₄ tetrahedron]", "Cd": "4 Te (2 at 2.81 and 2 at 2.82 Å) [CdTe₄ tetrahedron]", "Zn": "4 Te at 2.67 Å [ZnTe₄ tetrahedron, angles 106 to 116°]", "Te1": "4 Hg at 2.81 Å", "Te2": "2 Zn at 2.67 Å and 2 Cd at 2.82 Å", "Te3": "2 Cd at 2.81 Å and 2 Hg at 2.82 Å"}, "lowest_mixture_of_other_formulas": [{"formula": "CdTe", "space_group": "F-43m", "share_of_atoms": 0.4, "formation_energy_eV_per_atom": -0.517, "structure_is_from": "the Materials Project"}, {"formula": "HgTe", "space_group": "F-43m", "share_of_atoms": 0.4, "formation_energy_eV_per_atom": -0.161, "structure_is_from": "the Materials Project"}, {"formula": "ZnTe", "space_group": "F-43m", "share_of_atoms": 0.2, "formation_energy_eV_per_atom": -0.534, "structure_is_from": "the Materials Project"}], "energy_above_that_mixture_meV_per_atom": 11}, "structure": {"cell": {"a": 4.536, "c": 32.356}, "sites": [["Hg", "4e", 0, 0, 0.1985], ["Cd", "4e", 0, 0, 0.4046], ["Zn", "2a", 0, 0, 0], ["Te", "2c", 0, 0.5, 0.25], ["Te", "4f", 0, 0.5, 0.0438], ["Te", "4f", 0, 0.5, 0.6467]], "relaxed_in": "r²SCAN+rVV10", "before_relaxation": {"source": "a calculated one, made by putting other elements into a structure from the Materials Project or the Crystallography Open Database and relaxing it with the learned potential PET-OMat", "space_group": "I-4m2", "cell": {"a": 4.638, "c": 32.668}, "sites": [["Hg", "4e", 0, 0, 0.1983], ["Cd", "4e", 0, 0, 0.4048], ["Zn", "2a", 0, 0, 0], ["Te", "2c", 0, 0.5, 0.25], ["Te", "4f", 0, 0.5, 0.0438], ["Te", "4f", 0, 0.5, 0.6465]]}}, "notes_on_the_results": {"notes": ["With a gap as narrow as this crystal's, r²SCAN+rVV10 can put the wrong valley lowest, as it does in Ge.", "Through its 4 Te, Hg shares corners with 8 Hg (Hg–Te–Hg 107 to 111°) and 4 Cd. Through its 4 Te, Cd shares corners with 4 Hg, 4 Cd (Cd–Te–Cd 107 to 108°) and 4 Zn. Through its 4 Te, Zn shares corners with 8 Cd and 4 Zn (Zn–Te–Zn 116°).", "The formation energy is relative to solid Hg, hcp Cd, hcp Zn and trigonal Te.", "No moments survive from a start with parallel spins.", "The band gap is direct, at Γ.", "In r²SCAN+rVV10, a gap as narrow as this crystal's is often half the real one, or less."]}, "run_times": {"relaxation_and_ground_state": ["The learned potential PET-MAD, first guess at the structure, which DFT may not use (10 atoms): 12 s on 4 vCPUs (AMD EPYC).", "r²SCAN+rVV10 single point, 4 runs (10 atoms): from 12 s (49 k-points) to 23 s (200 k-points) on 4 vCPUs (AMD EPYC), summing to 71 s.", "r²SCAN+rVV10 relaxation (10 atoms, 81 k-points, 5 steps): 11 s on 16 vCPUs (AMD EPYC).", "r²SCAN+rVV10 single point with band energies (10 atoms, 81 k-points, bands at 53 k-points): 13 s on 16 vCPUs (AMD EPYC).", "r²SCAN+rVV10 single point with band energies (10 atoms, 81 k-points, bands at 3 k-points): 16 s on 4 vCPUs (AMD EPYC).", "r²SCAN+rVV10+SOC single point with band energies, 2 runs (10 atoms, 49 k-points): 20 s (bands at 9 k-points) and 27 s (with a search for the band edges over many further k-points) on 16 vCPUs (AMD EPYC).", "Together these used 26 vCPU-minutes."]}}